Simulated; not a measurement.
{"formula": "Sc3Hf4NbN8", "space_group": "R-3m", "property": "plasma frequency and Fermi velocity", "method": {"name": "r²SCAN", "program": "The DFT code and BoltzTraP2 26.3.1", "known_error": "In our tests on 28 metals, its plasma frequencies missed the measured ones by 13% in the median and were mostly too high, most of all in the magnets Fe and FeSn, at 1.7 and 2.6 times the measured."}, "notes": ["BoltzTraP2 interpolated the bands from 6644 irreducible k-points. The sums over the Fermi surface are at 300 K, without spin–orbit coupling. The plasma frequency is Drude's, unscreened. All electrons are taken to have one mean free path λ, which isn't calculated. Correlations that make electrons heavier are left out."], "values": {"plasma_frequency_eV": 5.36, "rms_fermi_velocity_1e5_m_per_s": 7.36, "resistivity_times_mean_free_path_1e-16_ohm_m2": 13.1, "lowest_plasma_frequency_eV": 5.24, "highest_plasma_frequency_eV": 5.57, "resistivity_times_mean_free_path_along_best_axis_1e-16_ohm_m2": 12.2, "resistivity_times_mean_free_path_along_worst_axis_1e-16_ohm_m2": 13.6}, "structure": {"cell": {"a": 6.37, "c": 15.537}, "sites": [["Sc", "9d", 0.5, 0, 0.5], ["Hf", "3a", 0, 0, 0], ["Hf", "9e", 0.5, 0, 0], ["Nb", "3b", 0, 0, 0.5], ["N", "6c", 0, 0, 0.2517], ["N", "18h", 0.165, 0.835, 0.0816]], "relaxed_in": "r²SCAN", "starting_structure": "a calculated one from the Alexandria database"}, "ground_state": {"method": "r²SCAN", "program": "dft", "energy_above_hull_meV_per_atom": 34, "magnetic_order": "none"}, "notes_on_the_results": {"notes": ["The plasma frequency is 5.24 eV in the ab plane and 5.57 along c, with a root mean square of 5.36. On their own k-mesh, these sums have 0.23 states per eV and atom at the Fermi level.", "The resistivity times λ is 13.6 × 10⁻¹⁶ Ω m² in the ab plane and 12.2 along c, with a harmonic mean of 13.1."]}, "run_times": {"this_property": ["r²SCAN single point with band energies, 16 runs (16 atoms, 6×6×6 k-mesh): from 12 s (bands at 49 k-points) to 62 s (bands at 1,329 k-points) on 16 vCPUs (AMD EPYC), summing to 9.3 min.", "BoltzTraP2, band interpolation and Boltzmann transport, 5 runs (16 atoms): from 5 s (5 bands, 49 irreducible k-points) to 34 s (6 bands, 2,255 irreducible k-points) on 4 vCPUs, summing to 61 s.", "BoltzTraP2, band interpolation and Boltzmann transport (16 atoms, 6 bands, 6,644 irreducible k-points): 3.2 min on 32 vCPUs (Intel Xeon).", "Together these used 4.3 vCPU-hours."]}}